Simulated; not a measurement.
{"formula": "CsNa2Si17", "space_group": "Fd-3m", "property": "surface energy and work function", "of": {"face": "(1 0 0)", "termination": "half a plane of Na, with 2 Si at 0.48 Å beneath it as cut"}, "method": {"name": "r²SCAN on a slab", "program": "dft", "known_error": "In our r²SCAN tests, work functions were 0.2 eV too low on average and up to 0.7 (37 faces of 16 crystals), and five elements' mean surface energies within 21% of measurement; compounds' are untested."}, "notes": ["The surface stress is rough: in our test on one face of a metal, it went from 0.8 to 1.9 N/m with the mesh and the thickness.", "The cut leaves half of one plane on each side, and a face that ends in a whole plane can have very different values.", "The slab is bare and stoichiometric. A learned potential (PET-OMat) chose its cut and starting positions, from which r²SCAN relaxed it. A reconstruction may have been missed, and no other thickness was tried."], "values": {"surface_energy_J_per_m2": 0.87, "work_function_eV": 3.49, "tensile_surface_stress_averaged_over_directions_N_per_m": -0.2, "outer_atoms_move_out_from_slab_middle_A": {"Na": -0.08}}, "structure": {"origin_choice": 2, "cell": {"a": 14.773}, "sites": [["Cs", "8a", 0.125, 0.125, 0.125], ["Na", "16d", 0.5, 0.5, 0.5], ["Si", "8b", 0.375, 0.375, 0.375], ["Si", "32e", 0.2828, 0.2828, 0.2828], ["Si", "96g", 0.0677, 0.0677, 0.87]], "relaxed_in": "r²SCAN", "starting_structure": "a measured one from the Crystallography Open Database", "slab": {"atoms": 80, "thickness_A": 14.8, "surface_cell": {"a": 10.45, "b": 10.45, "gamma": 90.0}}}, "ground_state": {"method": "r²SCAN", "program": "dft", "energy_above_hull_meV_per_atom": 0, "magnetic_order": "none"}, "notes_on_the_results": {"notes": ["The cut breaks 18.3 Na–Si (3.20 to 3.38 Å), 14.7 Cs–Si (3.95 to 4.04 Å) and 7.3 Si–Si (2.37 to 2.39 Å) bonds per nm², for the two new faces together.", "Another cut of this face gives 0.87 J/m², as the mean of its two sides.", "The remaining notes are on the crystal's structure and ground state.", "The ground state's Fermi level lies about 0.9 eV above a gap of about 1.0 eV, with 6 electrons between them for every 40 atoms."]}, "run_times": {"this_property": ["The learned potential PET-OMat, first guess at the structure, which DFT may not use (40 atoms): 10 s on 4 vCPUs (AMD EPYC).", "The learned potential PET-OMat, screening and relaxations of candidate slabs, 4 runs: from 2.2 min (at most 112 atoms, 1 face) to 8.2 min (at most 200 atoms, 4 faces) on 16 vCPUs, summing to 15 min.", "r²SCAN relaxation in a fixed cell, 5 runs (80 atoms, cell with vacuum): from 53 s (16 k-points, 5 steps) to 2.0 min (16 k-points, 9 steps) on 16 vCPUs (AMD EPYC), summing to 8.7 min.", "r²SCAN single point, 8 runs: from 55 s (80 atoms, 36 k-points, cell with vacuum) to 1.7 min (80 atoms, 24 k-points, cell with vacuum) on 16 vCPUs (AMD EPYC), summing to 11 min.", "Together these used 9.3 vCPU-hours.", "These runs were for 5 cuts of its faces together."]}}